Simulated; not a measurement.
{"formula": "Lu2Ti4O11", "space_group": "C2/c", "property": "point defect", "of": {"defect": "interstitial Ti"}, "method": {"name": "r²SCAN supercell at one k-point, searched from several starting structures in PBEsol, relaxed in VASP, given its energies by single points in our DFT code, corrected for its size, and set against HSE06's band edges", "program": "VASP 6.6.1 for the supercells' structures, with our DFT code for their energies, our DFT code for the band edges and the permittivity, and pydefect 0.10.1 for the correction", "known_error": "This sort of defect wasn't checked systematically, but donors' levels deeper than 0.1 eV were 0.4 eV from measured ones on average, and anion vacancies' 0.6 eV; formation energies were 0.5 eV off for Schottky and Frenkel pairs, nearly all in halides, and a like calculation of neutral oxygen vacancies was 0.8 eV off. All those tests but the oxygen vacancies' had VASP's energies for the supercells, and not our DFT code's. The cells weren't relaxed again in our DFT code, which would usually change the energies only slightly. A capture's relaxation and emission peak are more sensitive to that."}, "notes": ["Charges from +4 to −2 were calculated, in a supercell of 102 atoms whose images lie 10.0 Å apart. There, at one mean-value k-point, away from Γ, VASP relaxed 23 defect structures with PBEsol, and then, with r²SCAN, the best at each charge that the defect held. A relaxation stops, often at its first step in the second functional, once it is predicted to gain under 4 meV more in the first or 8 meV in the second, and that gain is counted. One that runs out of steps may have up to 50 meV left. The size correction (after Kumagai and Oba) uses a static permittivity of 18 to 47 by axis.", "Where Ti has a partly filled d or f shell, its levels are less sure, since r²SCAN misplaces such a shell.", "The remaining notes are on the crystal's structure and ground state.", "In a wide-gap oxide of Ti, V, Nb, Ta, Mo or W, the gap in r²SCAN is typically 0 to 15% below the measured edge of absorption, by our tests."], "caution": "Some of these results are doubtful; see the notes after them.", "values": {"host_band_gap_eV": 4.81, "stable_charges": null, "transition_levels": [{"charges": "+4/+3", "above_valence_band_eV": 3.42, "below_conduction_band_eV": 1.38}, {"charges": "+3/+2", "above_valence_band_eV": null, "below_conduction_band_eV": null}, {"charges": "+2/-1", "above_valence_band_eV": null, "below_conduction_band_eV": null}], "formation_energy_with_fermi_level_at_valence_band_top_eV": {"+4": -13.35, "+3": -9.92, "+2": -6.27, "+1": null, "0": 2.12, "-1": 6.27, "-2": 11.75}, "formation_energy_with_fermi_level_in_mid_gap_eV": -3.73, "growth_for_these_energies": {"favours_the_defect": "most", "chemical_potentials_from_elements_at_0_K_eV": {"Ti": -2.41}, "in_equilibrium_with": ["solid TiO₂ from the Materials Project", "solid Lu₂Ti₂O₇ (structure by analogy)", "solid Lu₃Ti₄O₁₂ (structure by analogy)"]}, "opposite_growth": {"chemical_potentials_from_elements_at_0_K_eV": {"Ti": -7.78}, "in_equilibrium_with": ["O₂ gas at 1000 K and 1 bar", "solid TiO₂ from the Materials Project"], "adds_to_formation_energy_eV": 5.37}, "unpaired_electrons": {"+4": 0, "+3": 1, "+2": 0, "-1": 3}, "capture_of_a_carrier": {"charge_before": 3, "captures": "hole", "zero_phonon_line_eV": 3.42, "relaxation_energy_eV": 1.2, "mean_phonon_energy_meV": null, "huang_rhys_factor": null, "classical_barrier_to_nonradiative_capture_eV": null, "emission_peak_if_radiative_eV": 2.22, "emission_width_at_300_K_eV": 0.77}}, "structure": {"cell": {"a": 13.235, "b": 4.991, "c": 12.79, "beta": 111.08}, "sites": [["Lu", "8f", 0.1883, -0.0021, 0.1156], ["Ti", "8f", 0.0319, 0.4815, 0.4031], ["Ti", "8f", 0.1118, 0.0161, 0.8236], ["O", "4e", 0, 0.6819, 0.25], ["O", "8f", 0.0427, 0.1607, 0.1681], ["O", "8f", 0.0763, 0.3504, 0.5551], ["O", "8f", 0.1275, 0.2024, 0.9545], ["O", "8f", 0.1641, 0.3103, 0.39], ["O", "8f", 0.2202, 0.1539, 0.7885]], "relaxed_in": "r²SCAN", "starting_structure": "a guess, made by putting other elements into another crystal's structure, and relaxing or resizing it with learned potentials"}, "ground_state": {"method": "r²SCAN", "program": "our DFT code", "energy_above_hull_meV_per_atom": 5, "magnetic_order": "none"}, "notes_on_the_results": {"notes": ["Aligned by the mean electrostatic potential, HSE06's valence-band top lies 0.70 eV below r²SCAN's, and its conduction-band bottom 0.59 eV above r²SCAN's, whose gap is 3.51 eV with the supercell's settings. Unless it is said below, a deep level stays put while those edges move, so its depth changes by that edge's shift.", "The formation energies and levels are from single points in our DFT code with r²SCAN, at the same k-point, on the structures that VASP relaxed: the perfect cell's and the defect's at charges of +4, +3, +2, +1, 0, −1 and −2. The elements' energies are our DFT code's too, as the chemical potentials are. The structures, the spins, the orbitals that decide which states count and the relaxation that follows a capture are VASP's. So are r²SCAN's own gap and band edges above, and the energy by which the perfect crystal traps a carrier, which therefore compares only roughly with the energies here.", "At a charge of +4, it has 5 O at 1.78 to 2.10 Å, and one Ti atom has moved 1.8 Å away from it. At a charge of +3, with one unpaired electron and 82% of the atoms' spin on two Ti, it has 6 O at 1.97 to 2.04 Å. At a charge of +2, it has 6 O at 1.99 to 2.06 Å and 1 Ti at 2.41 Å. At a charge of −1, with three unpaired electrons and 74% of the atoms' spin on six Ti, it has 6 O at 1.96 to 2.07 Å.", "These energies put the crystal 5 meV per atom above its competing phases of other formulas, which is within the functional's error, so it is taken as level with them, which narrows the chemical potentials' range or fixes them. From its element at 0 K, whatever else that would form, it costs 2.41 eV less.", "At a charge of +3 the defect can capture a hole from the valence-band top, which frees 3.42 eV. The atoms then rearrange, by 15.3 amu^½ Å in mass-weighted distance, and give 1.20 eV to phonons, so the emission peaks at 2.22 eV. Of that relaxation, 0.63 eV is the correction for the cell's size, mostly for the ions' polarisation beyond it. The motion and its forces are only those within the cell. An atom moves by 1.5 Å or more, so that distance is too long if a like site lies nearer. By the forces that set off that motion, the phonons' mean energy is 81 meV, and so the Huang–Rhys factor is 15. That makes the band 0.74 eV wide at half its height in the cold, and 0.77 eV at 300 K. The two states' parabolas cross 1.0 eV up, which is the classical barrier to capture without light. Any error in HSE06's gap passes into these energies. One pair of parabolas doesn't describe so long a move, so the phonons' energy, the Huang–Rhys factor and the barrier can't be trusted. This isn't the light of a transition within Ti's own d or f shells, which wasn't calculated. The hole is taken from its band's edge, though by this method it first traps itself in this crystal, by 0.67 eV, which would lower the zero-phonon line by as much. In our tests in GaN, this method's emission peaks were 0.15 to 0.9 eV too low.", "O₂ is taken as no richer than at 1000 K and 1 bar, and all else is at 0 K. With the Fermi level near enough to the valence-band top its energy is below zero, so it would form until it had pushed the Fermi level back.", "At a charge of −2, where it isn't stable, the last carriers may be the band's own, which only so small a cell holds near the defect. The charge +3 is stable by only 0.12 eV, which is within this method's error, so it may not be stable at all. Each charge's spin was chosen at a k-point that splits degenerate levels, and in PBEsol unless another came close there, so a higher one may be the true one. Only its likeliest places were calculated, so a lower one may have been missed. Only the nearest neighbours are listed, so longer bonds may be left out. In such a compound of Ti, HSE06's gap may be too wide as well as too narrow, and the levels' depths err with it. The edges' error also passes into the formation energies of charged states, and of those with a shallow or localised carrier.", "At some charges this defect may be lower with a carrier that traps itself beside it, since such a trap wasn't sought at every charge. So the values that this is likeliest to change aren't given, and the others are for the structures that were found."]}, "run_times": {"this_property": ["Our DFT code, r²SCAN single point (34 atoms, 30 k-points): 36 s on 4 vCPUs (Intel Xeon).", "Our DFT code, HSE06 single point with band energies (34 atoms, 25 k-points, bands at 5 k-points): 3.6 min on 16 vCPUs (AMD EPYC).", "Our DFT code, r²SCAN single point with band energies (34 atoms, 54 k-points, bands at 4 k-points): 7 s on 16 vCPUs (AMD EPYC).", "Our DFT code, r²SCAN DFPT Γ-point phonons, permittivity and Born charges with their ground state (34 atoms, 30 k-points, further k-points of its own for the field's response): 2.1 min on 16 vCPUs (AMD EPYC).", "pydefect, finite-size charge corrections, 27 runs: 2 to 4 s each on 4 vCPUs, summing to 64 s.", "Our DFT code, r²SCAN single point, 8 runs (1 k-point): from 50 s (102 atoms) to 5.6 min (103 atoms, spin-polarised, charged cell) on 4 vCPUs (Intel Xeon), summing to 26 min.", "Its runs, timed or not, include those on the perfect crystal, and any on an element, but not those behind its hull of competing phases."]}}